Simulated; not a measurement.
{"formula": "Sn(SeO3)2", "space_group": "P2_1/c", "property": "large polarons", "method": {"name": "r²SCAN, by Fröhlich's model and Feynman's solution of it, from the band masses, the Born charges and the vibrations at Γ", "program": "dft", "known_error": "In our tests on six simple semiconductors and halides, the electrons' coupling lay within 20% of the value that follows from measurements in five (listed by Devreese, arXiv:cond-mat/0004497) and was half of it in CuCl (whose measured phonon we took from memory), and holes, edges of d or f bands and compounds of Pb, Bi or Po weren't tested."}, "notes": ["Spin–orbit coupling is left out. Where the edge is made of the p, d or f levels of Sn or Se, it can change a mass severalfold, and the other values change with the mass.", "Masses are in electron masses, at the polar phonons' energy from each band edge, and α is the Fröhlich coupling. The model leaves out short-range forces, which can trap a carrier whatever its α.", "Here k is in the reciprocal vectors of the cell that is given.", "The remaining notes are on the crystal's structure and ground state.", "The gap in r²SCAN is typically 20 to 30% too narrow, by our tests."], "caution": "Some of these results are doubtful; see the notes after them.", "values": {"electron_frohlich_coupling": null, "electron_polaron_binding_meV": null, "electron_polaron_mass_m_e": null, "hole_frohlich_coupling": null, "hole_polaron_binding_meV": null, "hole_polaron_mass_m_e": null, "mean_longitudinal_polar_phonon_meV": null}, "structure": {"cell": {"a": 4.809, "b": 8.595, "c": 7.032, "beta": 111.4}, "sites": [["Sn", "2a", 0, 0, 0], ["Se", "4e", 0.3615, 0.1506, 0.6878], ["O", "4e", 0.0825, 0.0642, 0.7429], ["O", "4e", 0.2779, 0.1571, 0.198], ["O", "4e", 0.3496, 0.6536, 0.5798]], "relaxed_in": "r²SCAN", "starting_structure": "a calculated one from the Materials Project"}, "ground_state": {"method": "r²SCAN", "program": "dft", "energy_above_hull_meV_per_atom": 0, "magnetic_order": "none"}, "notes_on_the_results": {"notes": ["A polar vibration is so soft that the coupling depends on small errors in the forces. The lowest polar one lies at 30 cm⁻¹, and its kinetic energy is 43% O, 35% Sn and 22% Se.", "ε∞ is 3.35 and ε₀ is 8.80, and 1/ε∞ − 1/ε₀, as a mean over directions, is 0.180. The longitudinal polar modes that screen most lie between 13 and 109 meV. One mean stands for them only roughly. Of all this, only ε∞ counts as a value.", "Electrons, at a point near k = (0.34, 0, 0.28): the conductivity mass is 0.95, and α uses ⟨√m⟩² = 1.0. Summed over the polar modes, α is 3.64, and with a mean phonon of 44 meV the length √(ħ/2mω) is 9.2 Å. The polaron is bound by 168 meV, and its mass is 2.4. By direction and band, the masses run from about 0.59 to 2.2 or more, so one mass stands for them only roughly. None of these numbers for the electrons counts as a value, since they rest on that soft vibration.", "Holes, at Γ: the conductivity mass is 3.8, and α uses ⟨√m⟩² = 4.2. Summed over the polar modes, α is 7.22, and with a mean phonon of 44 meV the length √(ħ/2mω) is 4.5 Å. The polaron is bound by 374 meV, and its mass is 190. With the band's anisotropy, the coupling is taken to add to the polaron's mass as α = 8.66 would in a round band. By direction and band, the masses run from about 2.5 to 9.1 or more, so one mass stands for them only roughly. The polaron's binding and mass are unsure, since so strongly coupled a carrier may well trap itself and hop, which a large polaron's model doesn't describe. None of these numbers for the holes counts as a value, since they rest on that soft vibration."]}, "run_times": {"this_property": ["r²SCAN DFPT Γ-point phonons, permittivity and Born charges with their ground state (18 atoms, 40 k-points, 48-point k-mesh for the field's response in a reduced basis): 5.6 min on 16 vCPUs (AMD EPYC).", "r²SCAN single point with band energies, 2 runs (18 atoms, 40 k-points): 9 s (bands at 105 k-points) and 13 s (bands at 197 k-points) on 16 vCPUs (AMD EPYC).", "r²SCAN single point with band energies (18 atoms, 40 k-points, bands at 1 k-point): 18 s on 4 vCPUs (Intel Xeon).", "Together these used 96 vCPU-minutes."]}}